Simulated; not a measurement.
{"formula": "NdBO3", "space_group": "Pnma", "property": "surface energy and band edges", "of": {"face": "(1 0 1)", "termination": "2 O, with Nd at 0.32 Å beneath it as cut"}, "method": {"name": "r²SCAN on a slab, with HSE06 for the band edges that are marked so", "program": "our DFT code", "known_error": "In our tests on ten faces, ionisation energies were on average 0.4 eV off in HSE06 and 0.8 in r²SCAN, and up to 1.1 and 1.7 too low (MgO), and seven faces' affinities 0.3 and 0.4 eV off on average, and up to 0.9 and 1.2; the surface energy is untested."}, "notes": ["The band edges are the crystal's own, and leave out the face's states in the gap.", "The cut breaks 16.0 Nd–O (2.44 to 2.58 Å) bonds per nm², for the two new faces together.", "The band edges leave out the 4f levels of Nd, which may really lie in the gap and set the ionisation energy or the affinity.", "The slab is bare and stoichiometric. A learned potential (PET-OMat) chose its cut and starting positions, from which r²SCAN relaxed it, with its middle held. A reconstruction may have been missed.", "The remaining notes are on the crystal's structure and ground state.", "Nd is calculated as trivalent, with its 4f electrons held in the core, so their moment and levels are left out. Its PAW file is pslibrary's, regenerated with an added f projector that was set by agreement with VASP.", "The gap in r²SCAN is usually too narrow, but the 4f levels that are left out, above all Pr's and Tb's, can really lie inside a wide gap, and make the real one narrower still."], "caution": "Some of these results are doubtful; see the notes after them.", "structure": {"cell": {"a": 5.744, "b": 5.048, "c": 8.1}, "sites": [["Nd", "4c", 0.2422, 0.25, 0.0848], ["B", "4c", 0.0832, 0.25, 0.7377], ["O", "4c", 0.099, 0.25, 0.5696], ["O", "8d", 0.0876, 0.0157, 0.8235]], "relaxed_in": "r²SCAN", "starting_structure": "a measured one from the Crystallography Open Database", "slab": {"atoms": 100, "thickness_A": 23.4, "surface_cell": {"a": 5.05, "b": 9.93, "gamma": 90.0}}}, "values": {"surface_energy_J_per_m2": 0.93, "ionisation_energy_eV": 5.98, "electron_affinity_eV": 0.74, "ionisation_energy_hse06_eV": 6.74, "electron_affinity_hse06_eV": 0.36, "gap_at_face_eV": 4.69, "filled_surface_states_above_valence_top_eV": 0.29, "empty_surface_states_below_conduction_bottom_eV": 0.27, "tensile_surface_stress_averaged_over_directions_N_per_m": 0.2, "outer_atoms_move_out_from_slab_middle_A": {"O": -0.08}}, "ground_state": {"method": "r²SCAN", "program": "our DFT code", "energy_above_hull_meV_per_atom": 0, "magnetic_order_without_4f_moments": "none"}, "notes_on_the_results": {"notes": ["The lowest of the face's empty states lies only 1.00 eV under the vacuum level, and so may reach well outside the face."]}, "run_times": {"this_property": ["The learned potential PET-OMat, first guess at the structure, which DFT may not use (20 atoms): 7 s on 4 vCPUs (Intel Xeon).", "The learned potential PET-OMat, screening and relaxations of candidate slabs, 3 runs (at most 128 atoms): from 1.8 min (1 face) to 11 min (14 faces) on 16 vCPUs, summing to 15 min.", "Our DFT code, r²SCAN relaxation in a fixed cell, 6 runs (cell with vacuum): from 12 s (60 atoms, 12 k-points, 5 steps) to 32 s (100 atoms, 8 k-points, 6 steps) on 16 vCPUs, summing to 2.4 min.", "Our DFT code, r²SCAN single point, 7 runs (cell with vacuum): from 13 s (40 atoms, 12 k-points) to 38 s (100 atoms, 12 k-points) on 16 vCPUs, summing to 2.5 min.", "Our DFT code, r²SCAN single point, 5 runs: from 15 s (20 atoms, 48 k-points) to 22 s (40 atoms, 6 k-points, cell with vacuum) on 4 vCPUs (Intel Xeon), summing to 92 s.", "Our DFT code, r²SCAN single point with band energies, 3 runs (cell with vacuum): from 18 s (60 atoms, 12 k-points, bands at 22 k-points) to 82 s (100 atoms, 12 k-points, bands at 18 k-points) on 16 vCPUs, summing to 2.1 min.", "Our DFT code, r²SCAN single point with band energies, 2 runs (20 atoms, bands at 1 k-point): 8 s (24 k-points) and 13 s (32 k-points) on 4 vCPUs (Intel Xeon).", "Our DFT code, HSE06 single point with band energies (20 atoms, 24 k-points, bands at 1 k-point): 37 s on 16 vCPUs (Intel Xeon).", "Our DFT code, HSE06 single point, 3 runs (cell with vacuum): from 4.0 min (40 atoms, 9 k-points) to 15 min (60 atoms, 6 k-points) on 16 vCPUs, summing to 23 min.", "Together these used 12 vCPU-hours.", "These runs were for 3 cuts of its faces together."]}}